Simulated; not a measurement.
{"material": "amorphous SiO₂/largely crystalline HfO₂ with an oxide layer of 75% Ti and 25% Pr", "family": "dipole layers between amorphous silica and largely crystalline hafnia", "design": {"dopant": "Ti", "codopant": "Pr", "share": 25}, "added_cations_1e14_per_cm2": {"Pr": 1.81, "Ti": 5.44}, "method": "Learned potentials made this structure. NEP89 quenched the two films, and PET-MAD relaxed them, and then, with every mass set to 25 u, melted the middle of the stack at 5000 K, held it at 3200 K for 4.5 ps, cooled it to 1400 K in 9 ps and then to 100 K, and relaxed it. r²SCAN in our DFT code at 500 eV (PAW, Γ point, dipole correction) then relaxed it for up to 12 steps, towards 0.12 eV/Å. Atoms tagged 0 stayed where the potentials put them, and those tagged 2 moved as one body. The undoped stacks' and crystalline oxides' values were calculated beforehand in our DFT code, with the same PAW files. A threshold shift is the vacuum step of a blank, which is the same stack with a layer of HfO₂, less this stack's. The learned potential is poor for open 4f shells, so it melted La in place of Pr, and only the DFT relaxation tells the two apart. There Pr is trivalent, with its 4f electrons held in the core, so their levels are left out of the gap.", "check_against_measurements": "This method missed its check: for six elements, differences between mean shifts were 0.32 V off, where 0.25 was allowed and predicting no change gives 0.44. That supports a large change's direction, and not its size. The other quantities are unchecked. No measured shift was compared for Pr. Measured with Ti alone, in other stacks: about +0.25 V for 1 nm of its oxide (Maeng et al., Applied Physics Letters 96, 082905, 2010).", "limits": "There is no silicon channel, gate metal or fixed charge, and the layer was put at the interface by hand. The potentials have no explicit long-range electrostatics. PET-MAD's energies favour large dipoles more than r²SCAN's do, so it probably exaggerates differences between layers. The slab's free faces can set its gap. The melt's height is fixed by an assumed volume for each oxide, which the added thickness mostly repeats.", "note": "This is one small glass. Its step scatters from glass to glass by 0.6 to 1.2 V, depending on the layer, so only the mean of many is a prediction. A state's shares are as our DFT code divides it among the atoms, and another division would give other shares.", "caution": "Some of these results are doubtful; see the notes after them.", "zero_of_the_shifts": "The blank only adds HfO₂ to HfO₂, which should shift nothing, yet its vacuum step lies 0.26 ± 0.05 V from that of the stack with no layer, for an unknown cause. So the zero of these shifts is unsure by about that much, and those from the blank were mostly more negative than the measured ones. This layer's mean shift is negative from the blank and positive from the stack with no layer, so the calculation doesn't show which way it moves a threshold.", "threshold_shift_of_all_cells_V": {"mean": -0.144, "standard_error": 0.068, "cells": 127, "mean_from_the_stack_with_no_layer": 0.122}, "r2SCAN": {"vacuum_step_hafnia_less_silica_eV": -0.695, "slab_gap_eV": 2.762, "highest_filled_state_shares": {"O": 0.95, "Si": 0.0, "Hf": 0.05, "Pr": 0.0, "Ti": 0.0}, "lowest_empty_state_shares": {"O": 0.19, "Si": 0.0, "Hf": 0.03, "Pr": 0.0, "Ti": 0.78}, "threshold_shift_V": -1.249, "largest_force_left_eV_per_angstrom": 0.104, "dopants": {"Pr": {"effective_coordination_number": 4.08, "oxygen_bond_angstrom": 2.345, "share_of_its_oxygens_on_Si": 0.25, "share_of_its_oxygens_on_Hf": 0.62}, "Ti": {"effective_coordination_number": 4.64, "oxygen_bond_angstrom": 1.884, "share_of_its_oxygens_on_Si": 0.29, "share_of_its_oxygens_on_Hf": 0.62}}, "Si_O_Si_bridges": 42, "oxygens_on_one_Si": 12, "O_O_bonds": 0}, "structure_from_the_learned_potentials": {"cell_angstrom": [10.5, 10.5, 29.0], "elements": "O O O O O Si Si O Si Si Si Si O O O O O O Si O O O Si O Si Si O Si Si O O O O O O Si O O O O Si O O O O Si Si Si O O O Si Si Si O O O O O O O Si O O O Si O O Si Si O O Hf Hf O Hf Hf O Hf O O O O O Hf O O O O Hf O O Hf Hf Hf Hf Hf O Hf O O Hf Hf O O O O O O O O Hf O O Hf O Hf O O O O O Hf O O Hf O O O O O Hf O O O O Hf O Hf O O O Hf O Pr O O Ti O O O O Ti O O Ti Ti Ti Pr Ti O O O O O O O", "tags": "11100010101011010011110001001100010111001110101101010011110111000111000021212112221112111112212111112221211122222222222121111112212221112112122211111111111111111111111", "positions_angstrom": [[7.992, 0.264, 10.089], [1.845, 7.925, 10.333], [3.217, 6.628, 14.451], [3.056, 2.138, 5.255], [9.836, 2.84, 7.548], [6.588, 8.017, 8.505], [8.202, 3.826, 11.147], [6.633, 6.939, 7.3], [3.126, 8.29, 9.422], [5.746, 5.693, 6.812], [4.481, 2.367, 11.014], [9.728, 3.36, 5.993], [3.469, 3.895, 14.759], [4.906, 2.815, 12.498], [7.892, 8.933, 8.35], [2.916, 2.822, 10.874], [4.562, 0.267, 6.422], [6.863, 2.815, 7.488], [6.161, 6.226, 11.206], [7.629, 2.328, 11.51], [8.754, 7.166, 19.889], [6.565, 7.263, 9.97], [1.737, 2.535, 6.089], [1.404, 1.349, 7.165], [3.181, 6.99, 6.668], [10.402, 5.162, 9.918], [0.522, 5.616, 8.497], [4.098, 9.515, 7.289], [0.33, 8.013, 10.937], [4.426, 0.806, 10.582], [2.936, 9.624, 8.441], [5.341, 8.984, 8.178], [10.031, 4.957, 6.119], [9.089, 4.194, 9.813], [1.696, 6.51, 6.267], [1.317, 2.66, 10.801], [3.767, 9.958, 12.695], [8.897, 5.997, 16.241], [3.284, 7.019, 8.303], [5.412, 4.876, 8.174], [7.686, 0.691, 11.581], [0.645, 1.809, 9.614], [4.592, 5.915, 11.287], [1.871, 3.975, 6.857], [3.581, 1.094, 14.971], [6.883, 3.196, 5.893], [9.683, 3.822, 13.82], [2.695, 2.227, 18.085], [3.531, 8.483, 6.166], [9.69, 2.219, 14.182], [0.426, 2.668, 5.133], [4.769, 9.993, 11.43], [5.512, 3.273, 8.288], [0.095, 1.511, 8.12], [10.16, 6.53, 10.75], [6.979, 4.827, 11.058], [1.011, 4.269, 10.74], [0.779, 1.896, 12.139], [6.562, 4.777, 5.764], [8.989, 0.342, 12.518], [10.018, 9.074, 9.999], [8.901, 9.857, 9.143], [9.449, 0.382, 8.023], [4.343, 6.039, 6.088], [8.344, 2.953, 5.285], [10.282, 1.1, 13.174], [5.422, 2.963, 9.845], [4.306, 8.7, 10.535], [0.892, 5.282, 6.959], [4.426, 1.811, 6.046], [4.299, 2.592, 7.469], [5.72, 2.302, 5.198], [7.316, 1.871, 23.437], [0.081, 3.631, 19.347], [2.063, 0.728, 23.856], [3.718, 5.236, 19.322], [3.815, 1.878, 23.437], [5.553, 9.597, 20.119], [0.322, 0.071, 19.385], [2.06, 5.981, 23.864], [0.312, 3.131, 21.858], [9.063, 8.421, 23.806], [1.797, 5.469, 16.643], [9.091, 9.84, 20.211], [7.377, 5.682, 19.876], [5.568, 0.728, 23.86], [0.613, 7.866, 15.786], [1.834, 2.551, 16.714], [6.78, 7.749, 15.31], [8.893, 1.52, 17.516], [9.032, 4.485, 20.267], [0.31, 5.657, 22.05], [3.81, 7.131, 23.434], [0.627, 6.9, 20.1], [9.063, 9.789, 22.328], [6.16, 6.762, 17.094], [7.434, 8.912, 19.444], [5.468, 4.866, 20.229], [9.883, 7.274, 17.359], [4.225, 6.263, 17.503], [9.06, 5.979, 23.867], [0.312, 1.874, 23.437], [5.564, 9.792, 22.331], [7.455, 2.571, 16.339], [5.562, 5.984, 23.864], [2.142, 9.88, 20.196], [7.149, 5.07, 17.989], [2.695, 7.052, 19.79], [7.315, 0.406, 22.039], [5.562, 3.17, 23.811], [9.064, 3.166, 23.82], [2.062, 9.795, 22.328], [2.06, 8.422, 23.8], [0.312, 8.383, 21.847], [7.313, 7.128, 23.436], [0.312, 0.41, 22.042], [9.062, 4.538, 22.345], [7.322, 3.129, 21.858], [5.559, 8.424, 23.806], [3.163, 8.765, 17.689], [3.814, 8.383, 21.848], [3.693, 0.968, 17.901], [2.692, 7.209, 16.208], [10.415, 0.276, 17.479], [5.617, 8.822, 17.172], [4.25, 10.166, 16.531], [9.512, 1.826, 19.382], [7.318, 8.378, 21.85], [3.812, 5.656, 22.051], [1.801, 4.721, 20.163], [3.816, 0.409, 22.044], [5.563, 4.544, 22.342], [2.065, 3.169, 23.812], [1.527, 1.985, 19.205], [8.036, 8.098, 17.561], [8.833, 9.555, 15.194], [0.311, 7.13, 23.434], [6.025, 0.248, 15.542], [3.711, 8.827, 19.624], [9.062, 0.723, 23.858], [0.674, 4.334, 14.215], [7.315, 5.655, 22.05], [2.06, 4.542, 22.341], [3.815, 3.131, 21.855], [5.506, 2.646, 14.767], [8.339, 4.399, 14.493], [6.651, 6.66, 12.723], [1.912, 4.01, 15.641], [6.183, 7.209, 19.204], [0.079, 5.777, 18.565], [7.578, 0.013, 17.869], [6.362, 5.242, 15.591], [2.674, 10.4, 14.037], [3.578, 3.546, 18.356], [9.348, 4.094, 12.268], [8.077, 4.333, 16.52], [10.123, 8.549, 14.274], [7.468, 6.357, 14.328], [3.112, 5.23, 12.748], [7.247, 9.513, 16.194], [9.592, 3.535, 17.461], [0.741, 0.051, 13.961], [0.404, 8.411, 18.813], [6.325, 10.341, 11.984], [9.08, 7.189, 13.911], [3.024, 9.13, 15.228], [0.4, 8.418, 12.49]]}, "structure_after_r2SCAN": {"cell_angstrom": [10.5, 10.5, 29.0], "elements": "O O O O O Si Si O Si Si Si Si O O O O O O Si O O O Si O Si Si O Si Si O O O O O O Si O O O O Si O O O O Si Si Si O O O Si Si Si O O O O O O O Si O O O Si O O Si Si O O Hf Hf O Hf Hf O Hf O O O O O Hf O O O O Hf O O Hf Hf Hf Hf Hf O Hf O O Hf Hf O O O O O O O O Hf O O Hf O Hf O O O O O Hf O O Hf O O O O O Hf O O O O Hf O Hf O O O Hf O Pr O O Ti O O O O Ti O O Ti Ti Ti Pr Ti O O O O O O O", "tags": "11100010101011010011110001001100010111001110101101010011110111000111000021212112221112111112212111112221211122222222222121111112212221112112122211111111111111111111111", "positions_angstrom": [[7.972, 0.227, 10.121], [1.842, 7.896, 10.354], [2.814, 7.107, 14.372], [3.056, 2.138, 5.255], [9.836, 2.84, 7.548], [6.588, 8.017, 8.505], [7.981, 3.969, 11.012], [6.633, 6.939, 7.3], [3.117, 8.285, 9.417], [5.746, 5.693, 6.812], [4.356, 2.369, 10.965], [9.728, 3.36, 5.993], [2.993, 4.352, 14.349], [4.933, 2.631, 12.424], [7.892, 8.933, 8.35], [2.792, 2.851, 10.943], [4.562, 0.267, 6.422], [6.863, 2.815, 7.488], [5.855, 6.277, 11.119], [7.565, 2.414, 11.286], [8.002, 7.771, 19.925], [6.44, 7.275, 9.934], [1.737, 2.535, 6.089], [1.404, 1.349, 7.165], [3.181, 6.99, 6.668], [10.288, 5.235, 9.885], [0.522, 5.616, 8.497], [4.098, 9.515, 7.289], [0.305, 8.096, 10.907], [4.259, 0.836, 10.42], [2.936, 9.624, 8.441], [5.341, 8.984, 8.178], [10.031, 4.957, 6.119], [8.903, 4.393, 9.709], [1.696, 6.51, 6.267], [1.203, 2.719, 10.825], [3.519, 10.152, 12.578], [8.199, 6.626, 15.993], [3.284, 7.019, 8.303], [5.412, 4.876, 8.174], [7.503, 0.799, 11.52], [0.601, 1.835, 9.622], [4.282, 5.965, 11.14], [1.871, 3.975, 6.857], [3.094, 1.494, 14.753], [6.883, 3.196, 5.893], [9.29, 4.172, 13.737], [2.029, 2.734, 17.924], [3.531, 8.483, 6.166], [9.375, 2.57, 14.098], [0.426, 2.668, 5.133], [4.598, 10.093, 11.376], [5.512, 3.273, 8.288], [0.095, 1.511, 8.12], [10.145, 6.608, 10.737], [6.701, 4.893, 11.005], [0.839, 4.308, 10.742], [0.57, 2.013, 12.155], [6.562, 4.777, 5.764], [8.705, 0.501, 12.613], [10.062, 9.136, 9.926], [8.879, 9.88, 9.136], [9.449, 0.382, 8.023], [4.343, 6.039, 6.088], [8.344, 2.953, 5.285], [9.968, 1.378, 13.197], [5.325, 2.982, 9.83], [4.249, 8.725, 10.548], [0.892, 5.282, 6.959], [4.426, 1.811, 6.046], [4.299, 2.592, 7.469], [5.72, 2.302, 5.198], [6.498, 2.543, 23.27], [-0.641, 4.144, 19.31], [1.245, 1.4, 23.69], [2.917, 5.815, 19.164], [2.997, 2.55, 23.27], [4.737, 10.155, 19.947], [-0.48, 0.653, 19.253], [1.242, 6.653, 23.698], [-0.506, 3.803, 21.691], [8.245, 9.093, 23.639], [1.37, 5.859, 16.506], [8.279, 10.461, 20.066], [6.597, 6.268, 19.725], [4.749, 1.399, 23.693], [0.182, 8.2, 15.527], [1.359, 2.999, 16.441], [6.237, 8.21, 15.07], [7.939, 2.102, 17.642], [8.341, 5.186, 20.089], [-0.508, 6.328, 21.883], [2.992, 7.803, 23.267], [-0.393, 7.517, 19.868], [8.245, 10.461, 22.161], [5.562, 7.223, 16.884], [6.633, 9.478, 19.358], [4.684, 5.493, 20.058], [9.2, 8.07, 16.98], [3.643, 6.747, 17.376], [8.242, 6.651, 23.7], [-0.506, 2.546, 23.27], [4.746, 10.464, 22.165], [6.771, 3.16, 16.292], [4.744, 6.655, 23.697], [1.331, 10.494, 20.032], [6.57, 5.627, 17.839], [1.876, 7.624, 19.569], [6.497, 1.078, 21.872], [4.744, 3.842, 23.645], [8.246, 3.838, 23.653], [1.244, 10.467, 22.161], [1.241, 9.094, 23.633], [-0.506, 9.054, 21.68], [6.495, 7.8, 23.27], [-0.506, 1.081, 21.875], [8.244, 5.21, 22.178], [6.504, 3.801, 21.691], [4.741, 9.096, 23.639], [2.53, 9.31, 17.517], [2.995, 9.055, 21.681], [3.053, 1.483, 17.783], [2.183, 7.66, 16.093], [9.476, 0.975, 17.371], [4.963, 9.235, 16.838], [3.67, 10.696, 16.4], [8.736, 2.422, 19.443], [6.499, 9.05, 21.683], [2.994, 6.328, 21.884], [0.988, 5.286, 19.986], [2.998, 1.081, 21.877], [4.745, 5.216, 22.175], [1.246, 3.841, 23.645], [0.772, 2.517, 18.952], [7.292, 8.598, 17.485], [8.455, 9.625, 15.357], [-0.507, 7.802, 23.267], [5.535, 0.755, 15.429], [2.873, 9.392, 19.495], [8.243, 1.394, 23.691], [0.234, 4.82, 14.072], [6.497, 6.327, 21.884], [1.242, 5.214, 22.174], [2.996, 3.803, 21.688], [5.0, 3.104, 14.628], [7.964, 4.759, 14.415], [6.244, 6.838, 12.596], [1.512, 4.473, 15.419], [5.479, 7.771, 19.01], [-0.685, 6.566, 18.202], [6.725, 0.498, 17.811], [5.85, 5.682, 15.394], [2.307, 10.731, 13.8], [2.854, 4.064, 18.29], [9.048, 4.331, 12.162], [7.562, 4.869, 16.408], [9.713, 8.896, 14.078], [7.032, 6.786, 14.236], [2.539, 5.894, 12.56], [6.641, 9.919, 16.064], [8.926, 4.057, 17.424], [0.343, 0.275, 13.984], [-0.456, 9.101, 18.597], [6.151, 10.443, 11.893], [8.636, 7.625, 13.588], [2.579, 9.563, 15.075], [0.366, 8.551, 12.44]]}, "notes_on_the_results": {"known_limit": "Where our DFT code holds a lanthanide's 4f shell in the core, it uses pslibrary's PAW files with an added f projector. That projector was set by agreement with VASP, so a repeat in VASP isn't wholly independent. "}, "run_times": ["melt and quench of 2 cells with the learned potential PET-MAD, 64 runs (167 atoms): 2,218 to 6,392 s each on 4 vCPUs (AMD EPYC, Intel Xeon).", "r²SCAN relaxation in our DFT code, 128 runs (167 atoms): 130 to 1,013 s each on 16 vCPUs (AMD EPYC, Intel Xeon).", "HSE06 single point in our DFT code, 4 runs (167 atoms): 500 to 757 s each on 16 vCPUs (AMD EPYC)."]}